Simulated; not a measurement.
{"material": "amorphous SiO₂/largely crystalline HfO₂ with an oxide layer of Ti, at 10.9×10¹⁴ cations/cm²", "family": "thinner and thicker dipole layers between amorphous silica and largely crystalline hafnia", "design": {"dopant": "Ti", "codopant": null, "share": 50, "cations": 12}, "added_cations_1e14_per_cm2": {"Ti": 10.88}, "method": "Learned potentials made this structure. NEP89 quenched the two films, and PET-MAD relaxed them, and then, with every mass set to 25 u, melted the middle of the stack at 5000 K, held it at 3200 K for 4.5 ps, cooled it to 1400 K in 9 ps and then to 100 K, and relaxed it. r²SCAN at 500 eV (PAW, Γ point, dipole correction) then relaxed it for up to 12 steps, towards 0.12 eV/Å. Atoms tagged 0 stayed where the potentials put them, and those tagged 2 moved as one body. The undoped stacks' and crystalline oxides' values were calculated beforehand in the DFT code, with the same PAW files. A threshold shift is the vacuum step of a blank, which is the same stack with a layer of HfO₂, less this stack's. The blank's layer has as many cations as this one. What HSE06 adds to the blank is taken from a blank with eight. No cell was tested for whether bonds still join the silica to the hafnia.", "check_against_measurements": "At this dose the method failed its check. With La, Al and Y, mean shifts from the blank were 0.37 V off, where predicting no shift gives 0.29, though the three came out in the measured order. From the stack with no layer, which wasn't the check's zero, they were 0.20 V off. The measured values were interpolated or scaled from other doses, and the other elements and quantities are unchecked at this one. Measured with Ti alone, in other stacks: about +0.25 V for 1 nm of its oxide (Maeng et al., Applied Physics Letters 96, 082905, 2010).", "limits": "There is no silicon channel, gate metal or fixed charge, and the layer was put at the interface by hand. The potentials have no explicit long-range electrostatics. PET-MAD's energies favour large dipoles more than r²SCAN's do, so it probably exaggerates differences between layers. The slab's free faces can set its gap. The melt's height is fixed by an assumed volume for each oxide, which the added thickness mostly repeats.", "note": "This is one small glass. Its step scatters from glass to glass by 0.6 to 1.2 V, depending on the layer, so only the mean of many is a prediction. A state's shares are as the DFT code divides it among the atoms, and another division would give other shares.", "zero_of_the_shifts": "The blank only adds HfO₂ to HfO₂, which should shift nothing, yet its vacuum step lies 0.41 ± 0.05 V from that of the stack with no layer, for an unknown cause. So the zero of these shifts is unsure by about that much, and those from the blank were mostly more negative than the measured ones. This layer's mean shift is negative from the blank and positive from the stack with no layer, so the calculation doesn't show which way it moves a threshold.", "threshold_shift_of_all_cells_V": {"mean": -0.198, "standard_error": 0.073, "cells": 126, "mean_from_the_stack_with_no_layer": 0.211}, "r2SCAN": {"vacuum_step_hafnia_less_silica_eV": -0.351, "slab_gap_eV": 3.165, "highest_filled_state_shares": {"Si": 0.0, "O": 0.95, "Hf": 0.05, "Ti": 0.0}, "lowest_empty_state_shares": {"Si": 0.02, "O": 0.23, "Hf": 0.01, "Ti": 0.74}, "threshold_shift_V": -1.103, "largest_force_left_eV_per_angstrom": 0.084, "dopants": {"Ti": {"effective_coordination_number": 4.24, "oxygen_bond_angstrom": 1.854, "share_of_its_oxygens_on_Si": 0.28, "share_of_its_oxygens_on_Hf": 0.52}}, "Si_O_Si_bridges": 42, "oxygens_on_one_Si": 12, "O_O_bonds": 0}, "structure_from_the_learned_potentials": {"cell_angstrom": [10.5, 10.5, 30.0], "elements": "Si O Si O O O O O O Si O O Si O O O Si O O O Si O O O Si O O O O O Si O Si Si Si Si Si Si O O O O O Si Si O O O Si O O Si O Si Si O O Si O Si O O O O Si O O O O O Si O O O O Hf O O O O Hf O O Hf O Hf Hf O O O O O Hf O Hf O Hf O Hf Hf Hf O Hf O Hf O Hf O Hf O O Hf O O Hf O Hf O O O O O O Hf Hf Hf Hf O O O O Hf O O O O O O O O O Hf O O O O Ti Ti O Ti O Ti Ti Ti O O O O Ti O O O Ti O O Ti Ti Ti O O O Ti O O O O O O O O", "tags": "110101100111101110000000111110101111000111001001001010011001101110010001122221121222121211112112111212122211222112112211121112211222222211112212111111111111111111111111111111111111", "positions_angstrom": [[8.79, 5.164, 10.778], [6.155, 2.853, 12.467], [9.562, 9.841, 6.414], [0.299, 7.058, 13.679], [8.583, 8.67, 5.806], [9.348, 3.698, 10.381], [0.166, 0.672, 10.192], [3.155, 3.699, 7.969], [9.185, 4.072, 5.709], [3.39, 5.807, 11.404], [2.77, 0.605, 9.646], [0.067, 9.564, 12.134], [8.055, 7.687, 9.515], [2.905, 9.26, 7.701], [4.154, 8.928, 9.921], [5.843, 3.417, 9.898], [2.803, 9.515, 9.274], [1.441, 1.63, 7.404], [7.373, 2.01, 5.888], [2.531, 6.176, 7.419], [7.741, 3.559, 6.34], [5.068, 5.57, 7.698], [2.299, 7.861, 5.478], [6.284, 1.317, 8.16], [1.674, 1.449, 10.442], [1.414, 2.868, 9.726], [9.23, 8.808, 9.863], [4.591, 4.797, 11.823], [7.031, 1.613, 14.585], [8.574, 0.166, 7.43], [6.804, 7.883, 12.358], [7.752, 3.458, 7.995], [4.304, 8.791, 11.538], [6.891, 2.521, 9.049], [5.959, 4.047, 11.416], [5.781, 2.447, 13.994], [7.122, 0.737, 6.903], [2.515, 6.272, 5.801], [0.587, 4.054, 7.424], [1.93, 1.692, 12.004], [7.298, 4.974, 11.426], [3.32, 5.654, 9.789], [2.121, 0.061, 5.5], [1.067, 1.28, 5.835], [9.372, 7.722, 14.135], [4.037, 5.784, 5.324], [10.129, 0.573, 5.501], [1.412, 8.89, 9.882], [3.575, 5.255, 8.253], [0.416, 9.106, 6.925], [9.853, 5.703, 11.834], [7.108, 8.424, 6.504], [8.716, 6.72, 15.215], [5.492, 5.781, 6.138], [1.964, 9.177, 6.375], [6.984, 7.596, 10.736], [1.163, 10.176, 17.007], [1.657, 3.068, 8.141], [7.347, 8.009, 8.064], [0.553, 5.623, 12.931], [8.724, 6.194, 9.509], [6.373, 9.893, 6.345], [3.812, 7.294, 11.853], [1.98, 5.508, 12.13], [0.045, 9.457, 10.553], [0.985, 2.749, 5.126], [1.237, 5.369, 5.253], [7.736, 1.63, 10.132], [6.233, 7.219, 5.872], [6.572, 4.59, 5.812], [0.334, 4.105, 5.823], [8.31, 8.009, 12.907], [9.611, 1.176, 19.067], [2.393, 8.168, 23.053], [0.63, 3.234, 24.868], [4.142, 7.054, 23.34], [5.888, 5.648, 22.854], [0.598, 1.531, 21.205], [1.013, 6.349, 19.11], [7.646, 0.428, 24.805], [5.977, 0.203, 20.684], [4.138, 3.238, 24.867], [0.637, 0.425, 24.811], [4.136, 1.803, 23.342], [4.644, 3.772, 17.804], [0.642, 7.051, 23.347], [9.526, 5.434, 20.664], [7.634, 3.237, 24.864], [5.761, 1.686, 19.336], [5.986, 7.01, 13.471], [7.649, 9.454, 20.972], [8.554, 0.377, 16.696], [9.384, 4.387, 24.442], [8.124, 7.949, 17.365], [5.732, 5.698, 20.777], [2.38, 0.391, 22.857], [7.733, 7.986, 19.47], [4.128, 4.308, 20.75], [7.646, 2.645, 19.315], [2.384, 4.386, 24.442], [2.515, 0.034, 20.76], [5.886, 2.919, 23.047], [0.669, 2.781, 19.574], [4.135, 5.678, 24.808], [0.632, 1.801, 23.339], [4.148, 8.486, 24.868], [2.017, 5.62, 17.392], [0.519, 6.897, 21.283], [5.887, 4.388, 24.436], [7.642, 8.487, 24.866], [5.893, 8.171, 23.045], [2.393, 5.516, 20.601], [7.755, 1.516, 21.094], [9.385, 5.647, 22.861], [4.01, 2.781, 19.443], [2.418, 1.446, 19.314], [9.395, 9.639, 24.437], [9.396, 8.169, 23.053], [4.123, 1.461, 21.246], [3.99, 6.843, 21.237], [7.693, 6.652, 21.2], [0.647, 8.484, 24.874], [10.104, 1.71, 15.326], [10.346, 0.244, 13.791], [9.458, 0.044, 20.784], [7.637, 1.803, 23.336], [5.895, 9.636, 24.437], [0.759, 4.308, 21.027], [9.352, 3.745, 19.551], [5.89, 0.394, 22.854], [7.633, 5.68, 24.814], [7.642, 7.054, 23.341], [4.139, 0.428, 24.81], [2.383, 2.915, 23.056], [9.391, 0.394, 22.85], [2.378, 5.643, 22.858], [7.049, 5.358, 17.124], [8.837, 3.943, 15.713], [6.831, 4.217, 20.129], [4.372, 9.51, 20.46], [0.636, 5.676, 24.818], [2.394, 9.636, 24.442], [2.284, 8.818, 19.452], [9.384, 2.921, 23.048], [4.418, 1.561, 13.943], [2.078, 4.17, 16.033], [8.192, 2.268, 15.837], [2.986, 0.741, 13.236], [0.013, 5.287, 16.893], [5.082, 7.662, 14.977], [3.286, 9.861, 12.167], [9.291, 1.984, 10.891], [10.347, 0.849, 17.214], [8.702, 6.01, 16.893], [5.846, 7.195, 19.374], [1.792, 7.43, 16.535], [0.708, 9.521, 21.163], [5.754, 9.148, 12.176], [7.328, 9.491, 16.936], [7.325, 2.59, 17.367], [4.597, 6.218, 16.027], [5.602, 3.737, 14.946], [2.524, 8.989, 16.32], [8.898, 6.334, 18.975], [3.582, 8.652, 14.793], [5.488, 4.662, 16.512], [0.657, 8.102, 19.808], [0.333, 3.766, 15.703], [3.422, 6.378, 18.796], [0.408, 4.373, 13.931], [3.948, 8.851, 17.496], [4.108, 8.046, 19.113], [9.613, 8.979, 19.343], [9.622, 9.206, 14.744], [6.668, 9.693, 18.636], [1.753, 0.217, 14.404], [2.244, 4.04, 19.005], [6.219, 8.918, 15.63], [9.344, 1.574, 12.578], [0.453, 2.556, 17.467]]}, "structure_after_r2SCAN": {"cell_angstrom": [10.5, 10.5, 30.0], "elements": "Si O Si O O O O O O Si O O Si O O O Si O O O Si O O O Si O O O O O Si O Si Si Si Si Si Si O O O O O Si Si O O O Si O O Si O Si Si O O Si O Si O O O O Si O O O O O Si O O O O Hf O O O O Hf O O Hf O Hf Hf O O O O O Hf O Hf O Hf O Hf Hf Hf O Hf O Hf O Hf O Hf O O Hf O O Hf O Hf O O O O O O Hf Hf Hf Hf O O O O Hf O O O O O O O O O Hf O O O O Ti Ti O Ti O Ti Ti Ti O O O O Ti O O O Ti O O Ti Ti Ti O O O Ti O O O O O O O O", "tags": "110101100111101110000000111110101111000111001001001010011001101110010001122221121222121211112112111212122211222112112211121112211222222211112212111111111111111111111111111111111111", "positions_angstrom": [[8.891, 5.172, 10.715], [6.275, 2.868, 12.444], [9.562, 9.841, 6.414], [0.406, 7.084, 13.612], [8.583, 8.67, 5.806], [9.418, 3.706, 10.284], [0.244, 0.651, 10.132], [3.155, 3.699, 7.969], [9.185, 4.072, 5.709], [3.501, 5.829, 11.393], [2.849, 0.613, 9.621], [0.147, 9.579, 12.097], [8.132, 7.69, 9.478], [2.905, 9.26, 7.701], [4.265, 8.951, 9.875], [5.892, 3.411, 9.901], [2.883, 9.517, 9.272], [1.441, 1.63, 7.404], [7.373, 2.01, 5.888], [2.531, 6.176, 7.419], [7.741, 3.559, 6.34], [5.068, 5.57, 7.698], [2.299, 7.861, 5.478], [6.284, 1.317, 8.16], [1.74, 1.43, 10.425], [1.44, 2.854, 9.727], [9.32, 8.805, 9.802], [4.703, 4.824, 11.804], [7.161, 1.595, 14.541], [8.574, 0.166, 7.43], [6.933, 7.912, 12.334], [7.752, 3.458, 7.995], [4.443, 8.81, 11.492], [6.92, 2.505, 9.053], [6.063, 4.064, 11.401], [5.915, 2.444, 13.967], [7.122, 0.737, 6.903], [2.515, 6.272, 5.801], [0.587, 4.054, 7.424], [1.993, 1.66, 11.986], [7.406, 4.98, 11.373], [3.367, 5.662, 9.785], [2.121, 0.061, 5.5], [1.067, 1.28, 5.835], [9.5, 7.764, 14.097], [4.037, 5.784, 5.324], [10.129, 0.573, 5.501], [1.508, 8.877, 9.891], [3.575, 5.255, 8.253], [0.416, 9.106, 6.925], [9.974, 5.705, 11.756], [7.108, 8.424, 6.504], [8.852, 6.766, 15.18], [5.492, 5.781, 6.138], [1.964, 9.177, 6.375], [7.097, 7.596, 10.72], [1.333, 10.214, 16.97], [1.657, 3.068, 8.141], [7.347, 8.009, 8.064], [0.654, 5.647, 12.881], [8.809, 6.204, 9.447], [6.373, 9.893, 6.345], [3.959, 7.313, 11.804], [2.1, 5.548, 12.124], [0.125, 9.449, 10.521], [0.985, 2.749, 5.126], [1.237, 5.369, 5.253], [7.797, 1.614, 10.104], [6.233, 7.219, 5.872], [6.572, 4.59, 5.812], [0.334, 4.105, 5.823], [8.438, 8.061, 12.874], [9.775, 1.18, 19.019], [2.513, 8.17, 23.011], [0.75, 3.237, 24.826], [4.262, 7.057, 23.298], [6.008, 5.65, 22.812], [0.721, 1.541, 21.161], [1.14, 6.377, 19.086], [7.766, 0.43, 24.763], [6.102, 0.226, 20.644], [4.258, 3.241, 24.825], [0.757, 0.428, 24.769], [4.256, 1.806, 23.3], [4.764, 3.817, 17.748], [0.762, 7.054, 23.305], [9.663, 5.464, 20.622], [7.754, 3.24, 24.822], [5.882, 1.711, 19.294], [6.124, 7.03, 13.433], [7.768, 9.469, 20.937], [8.714, 0.398, 16.657], [9.505, 4.39, 24.4], [8.259, 7.993, 17.332], [5.852, 5.725, 20.731], [2.501, 0.393, 22.815], [7.854, 8.013, 19.437], [4.252, 4.333, 20.691], [7.756, 2.674, 19.271], [2.504, 4.389, 24.4], [2.642, 0.064, 20.719], [6.006, 2.921, 23.005], [0.79, 2.804, 19.538], [4.255, 5.681, 24.766], [0.752, 1.803, 23.298], [4.268, 8.489, 24.826], [2.132, 5.641, 17.369], [0.64, 6.909, 21.247], [6.007, 4.391, 24.394], [7.762, 8.49, 24.824], [6.013, 8.173, 23.003], [2.522, 5.537, 20.562], [7.883, 1.534, 21.036], [9.505, 5.65, 22.819], [4.136, 2.806, 19.392], [2.54, 1.469, 19.27], [9.515, 9.642, 24.396], [9.516, 8.171, 23.011], [4.242, 1.477, 21.196], [4.109, 6.868, 21.183], [7.817, 6.664, 21.147], [0.767, 8.486, 24.832], [10.246, 1.728, 15.268], [10.476, 0.289, 13.739], [9.583, 0.06, 20.745], [7.758, 1.806, 23.294], [6.015, 9.639, 24.395], [0.891, 4.327, 20.979], [9.466, 3.76, 19.542], [6.01, 0.397, 22.812], [7.753, 5.682, 24.772], [7.762, 7.056, 23.299], [4.259, 0.43, 24.768], [2.503, 2.918, 23.014], [9.511, 0.396, 22.808], [2.498, 5.645, 22.816], [7.21, 5.37, 17.097], [8.971, 3.945, 15.646], [6.914, 4.248, 20.028], [4.501, 9.535, 20.414], [0.756, 5.678, 24.777], [2.514, 9.639, 24.4], [2.41, 8.858, 19.403], [9.504, 2.924, 23.006], [4.539, 1.576, 13.915], [2.197, 4.224, 15.973], [8.327, 2.279, 15.791], [3.115, 0.743, 13.2], [0.135, 5.314, 16.857], [5.238, 7.694, 14.951], [3.415, 9.87, 12.118], [9.376, 1.993, 10.82], [10.502, 0.877, 17.172], [8.844, 6.07, 16.879], [5.973, 7.234, 19.33], [1.954, 7.45, 16.488], [0.836, 9.534, 21.137], [5.89, 9.18, 12.127], [7.463, 9.536, 16.912], [7.457, 2.602, 17.316], [4.776, 6.248, 15.992], [5.75, 3.74, 14.912], [2.68, 9.011, 16.279], [9.026, 6.356, 18.925], [3.74, 8.683, 14.754], [5.647, 4.686, 16.472], [0.793, 8.138, 19.789], [0.455, 3.8, 15.656], [3.556, 6.4, 18.75], [0.506, 4.397, 13.873], [4.105, 8.885, 17.453], [4.23, 8.071, 19.076], [9.739, 8.988, 19.323], [9.779, 9.248, 14.697], [6.812, 9.745, 18.605], [1.88, 0.211, 14.351], [2.366, 4.062, 18.954], [6.372, 8.963, 15.586], [9.462, 1.613, 12.505], [0.567, 2.6, 17.409]]}, "run_times": ["melt and quench of 2 cells with the learned potential PET-MAD, 64 runs (180 atoms): 2,387 to 5,662 s each on 4 vCPUs (AMD EPYC, Intel Xeon).", "r²SCAN relaxation, 128 runs (180 atoms): 97 to 650 s each on 16 vCPUs (AMD EPYC, Intel Xeon).", "HSE06 single point, 4 runs (180 atoms): 464 to 600 s each on 16 vCPUs (AMD EPYC)."]}